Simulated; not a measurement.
{"formula": "La3AuGeSe7", "space_group": "P6_3", "property": "refractive index and optical absorption", "method": {"name": "r²SCAN+rVV10 by independent particles, moved to HSE06's gap, without excitons, local fields, phonons or spin–orbit coupling", "program": "dft", "known_error": "In our tests on 54 crystals with direct gaps over 1.2 eV, it missed the refractive index measured below the gap by 3% on average, while Abbe numbers were about a quarter too high, and absorption near the edge was often only half the measured."}, "notes": ["If p, d or f levels of Au form a band edge, spin–orbit coupling mixes them, which can brighten a weak or forbidden transition, though not one that parity forbids, and can shrink the spread between polarisations. r²SCAN+rVV10 misplaces the f levels of La, so the transitions from or to them are unreliable.", "The onsets share the error of HSE06's gap. In our tests on 150 semiconductors to which it gave 1 to 4 eV, HSE06 missed the measured gap by 0.3 eV on average, and was up to about 1 eV too narrow in ionic ones.", "Coordinates of k are in the reciprocal axes of the conventional cell.", "The remaining notes are on the crystal's structure and ground state.", "The gap in r²SCAN+rVV10 is typically 20 to 30% too narrow, by our tests."], "caution": "Some of these results are doubtful; see the notes after them.", "values": {"refractive_index_at_long_wavelengths": 2.83, "electronic_permittivity": 8.01, "refractive_index_at_589_nm": 3.13, "refractive_index_at_589_nm_by_polarisation": {"across c": 3.17, "along c": 3.06}, "birefringence_at_long_wavelengths": 0.078, "birefringence_at_589_nm": 0.114, "abbe_number": null, "onset_of_direct_absorption_at_1_per_μm_eV": 2.42, "onset_above_band_gap_eV": 0.31, "onset_of_direct_absorption_at_10_per_μm_eV": 2.9, "direct_absorption_at_589_nm_per_μm": 0, "efficiency_of_an_ideal_solar_cell_0.5_μm_thick_by_direct_absorption_percent": 12.6}, "structure": {"cell": {"a": 10.788, "c": 6.163}, "sites": [["La", "6c", 0.1288, 0.3564, 0], ["Au", "2a", 0, 0, 0.0261], ["Ge", "2b", "1/3", "2/3", 0.4133], ["Se", "2b", "1/3", "2/3", 0.7911], ["Se", "6c", 0.0967, 0.2679, 0.5142], ["Se", "6c", 0.1025, 0.5812, 0.2606]], "relaxed_in": "r²SCAN+rVV10", "starting_structure": "a guess, made by putting other elements into another crystal's structure, and relaxing or resizing it with learned potentials"}, "ground_state": {"method": "r²SCAN+rVV10", "program": "dft", "energy_above_hull_meV_per_atom": 0, "magnetic_order": "none"}, "notes_on_the_results": {"notes": ["Every transition is moved up by 0.53 eV, which makes the least direct gap 2.12 eV, as in HSE06. That is also its band gap, to within 0.02 eV.", "The transition across r²SCAN+rVV10's least direct gap, at a point near k = (0, 0, 0.33), is forbidden or nearly so: its Kane energy 2|p|²/m is under 0.01 eV. The first transition at that point whose mean Kane energy is 1 eV or more lies 1.09 eV higher.", "Direct absorption that is under 1 per μm, but can still matter in a thick piece, begins at the least direct gap of 2.12 eV.", "Some polarisation reaches 1 per μm at 2.37 eV, and at 2.62 eV all of them do, a spread of 0.25 eV. By axis, it is first reached at 2.37 eV across c and 2.62 eV along c.", "Up to 9 eV, the mean ε₂, smoothed by 0.1 eV, has a peak of 11 at 5.7 eV.", "The mean index rises by 0.3704 from 656 to 486 nm, for an Abbe number of 5.8, which doesn't count, since the crystal absorbs at or near those wavelengths.", "Sunlight (AM1.5G) offers 12.2 mA/cm² above the band gap of 2.11 eV, of which a film 500 nm thick on a mirror, with no reflection at its front, absorbs 7.6. With only the radiative loss of a perfect absorber with that gap, a film's efficiency would be 12.6%.", "Spin–orbit coupling, which is left out, narrows the least direct gap by 0.08 eV, and may move the onsets by as much. The absorption at 589 nm could then be much stronger."]}, "run_times": {"this_property": ["HSE06 single point with band energies (24 atoms, 36 k-points, bands at 5 k-points): 90 s on 32 vCPUs (AMD EPYC).", "r²SCAN+rVV10 single point with independent-particle optics (24 atoms, 45 k-points, 362 bands, k·p interpolation between the k-points): 4.2 min on 4 vCPUs (AMD EPYC).", "r²SCAN+rVV10 single point with independent-particle optics (24 atoms, 45 k-points, 1 k-point for the optics, 115 empty bands): 46 s on 16 vCPUs (AMD EPYC).", "Together these used 77 vCPU-minutes."]}}